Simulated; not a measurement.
{"formula": "Ta2PdPt", "space_group": "Cmmm", "property": "plasma frequency and Fermi velocity", "method": {"name": "r²SCAN", "program": "The DFT code and BoltzTraP2 26.3.1", "known_error": "In our tests on 28 metals, its plasma frequencies missed the measured ones by 13% in the median and were mostly too high, most of all in the magnets Fe and FeSn, at 1.7 and 2.6 times the measured."}, "notes": ["BoltzTraP2 interpolated the bands from 501 irreducible k-points. The sums over the Fermi surface are at 300 K, without spin–orbit coupling. The plasma frequency is Drude's, unscreened. All electrons are taken to have one mean free path λ, which isn't calculated. Correlations that make electrons heavier are left out."], "values": {"plasma_frequency_eV": 6.19, "rms_fermi_velocity_1e5_m_per_s": 6.14, "resistivity_times_mean_free_path_1e-16_ohm_m2": 8.31, "lowest_plasma_frequency_eV": 6.14, "highest_plasma_frequency_eV": 6.29, "resistivity_times_mean_free_path_along_best_axis_1e-16_ohm_m2": 8.06, "resistivity_times_mean_free_path_along_worst_axis_1e-16_ohm_m2": 8.75}, "structure": {"cell": {"a": 5.606, "b": 8.19, "c": 2.803}, "sites": [["Ta", "4e", 0.25, 0.25, 0], ["Pd", "2c", 0.5, 0, 0.5], ["Pt", "2d", 0, 0, 0.5]], "relaxed_in": "r²SCAN", "starting_structure": "a calculated one from the Alexandria database"}, "ground_state": {"method": "r²SCAN", "program": "dft", "energy_above_hull_meV_per_atom": 59, "magnetic_order": "none"}, "notes_on_the_results": {"notes": ["The plasma frequency is 6.29 eV along c, 6.15 along b and 6.14 along a, with a root mean square of 6.19. On their own k-mesh, these sums have 0.63 states per eV and atom at the Fermi level.", "The resistivity times λ is 8.06 × 10⁻¹⁶ Ω m² along a, 8.15 along c and 8.75 along b, with a harmonic mean of 8.31."]}, "run_times": {"this_property": ["r²SCAN single point with band energies, 3 runs (4 atoms, 672 k-points): from 13 s (bands at 195 k-points) to 16 s (bands at 501 k-points) on 4 vCPUs (AMD EPYC), summing to 44 s.", "BoltzTraP2, band interpolation and Boltzmann transport, 2 runs (4 atoms): 11 s (6 bands, 195 irreducible k-points) and 14 s (7 bands, 501 irreducible k-points) on 4 vCPUs (Intel Xeon).", "Together these used 4.6 vCPU-minutes."]}}